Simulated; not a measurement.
{"formula": "Sr4Nb3O10(PO4)", "space_group": "P1", "property": "refractive index and optical absorption", "method": {"name": "r²SCAN by independent particles, moved to HSE06's gap, without excitons, local fields, phonons or spin–orbit coupling", "program": "dft", "known_error": "In our tests on 54 crystals with direct gaps over 1.2 eV, it missed the refractive index measured below the gap by 3% on average, while Abbe numbers were about a quarter too high, and absorption near the edge was often only half the measured."}, "notes": ["The onsets share the error of HSE06's gap. In our tests on 25 oxides of early transition metals to which it gave 2 to 4 eV, HSE06 missed the measured gap, mostly an edge of absorption, by 0.4 eV on average, and was usually too wide.", "The remaining notes are on the crystal's structure and ground state.", "The gap in r²SCAN is typically 20 to 30% too narrow, by our tests."], "caution": "The crystal's structure or ground state is in some doubt; see the notes after the results.", "structure": {"cell": {"a": 4.077, "b": 5.676, "c": 13.173, "alpha": 95.18, "beta": 97.87, "gamma": 90.85}, "sites": [["Sr", "1a", 0, 0, 0], ["Sr", "1a", 0.1244, 0.5549, 0.2396], ["Sr", "1a", 0.2796, 0.0986, 0.5546], ["Sr", "1a", 0.8257, 0.6454, 0.7341], ["Nb", "1a", 0.5156, 0.4924, 0.0153], ["Nb", "1a", 0.6072, 0.0443, 0.2371], ["Nb", "1a", 0.7545, 0.5876, 0.4595], ["P", "1a", 0.2826, 0.1394, 0.7929], ["O", "1a", 0.0473, 0.4723, 0.027], ["O", "1a", 0.1327, 1.0246, 0.2225], ["O", "1a", 0.2208, 0.5829, 0.4386], ["O", "1a", 0.3169, 0.3544, 0.7314], ["O", "1a", 0.3653, 0.9165, 0.7265], ["O", "1a", 0.5304, 0.6982, 0.9186], ["O", "1a", 0.4671, 0.1961, 0.9069], ["O", "1a", 0.5918, 0.7194, 0.1339], ["O", "1a", 0.593, 0.2043, 0.1085], ["O", "1a", 0.6811, 0.8183, 0.3365], ["O", "1a", 0.6673, 0.3319, 0.32], ["O", "1a", 0.7776, 0.8385, 0.5576], ["O", "1a", 0.769, 0.3538, 0.5476], ["O", "1a", 0.9335, 0.0895, 0.814]], "relaxed_in": "r²SCAN", "starting_structure": "a calculated one from the Materials Project"}, "values": {"refractive_index_at_long_wavelengths": 1.98, "electronic_permittivity": 3.9, "refractive_index_at_589_nm": 2.02, "refractive_index_at_589_nm_by_polarisation": {"at 21° from a": 1.99, "at 42° from c": 2.0, "at 40° from b": 2.07}, "birefringence_at_long_wavelengths": 0.069, "birefringence_at_589_nm": 0.072, "abbe_number": 30, "onset_of_direct_absorption_at_1_per_μm_eV": 4.23, "onset_above_band_gap_eV": 0.67, "onset_of_direct_absorption_at_10_per_μm_eV": 5.29, "direct_absorption_at_589_nm_per_μm": 0, "efficiency_of_an_ideal_solar_cell_0.5_μm_thick_by_direct_absorption_percent": 0.0}, "ground_state": {"method": "r²SCAN", "program": "dft", "energy_above_hull_meV_per_atom": 63, "magnetic_order": "none"}, "notes_on_the_results": {"notes": ["Every transition is moved up by 1.06 eV, which makes the least direct gap 4.23 eV, as in HSE06. The band gap in HSE06 is 3.56 eV, and without phonons nothing is absorbed between the two.", "The transition across r²SCAN's least direct gap, at Γ, is weak: its Kane energy 2|p|²/m is 0.18 eV, as a mean over polarisations. The first transition at that point whose mean Kane energy is 1 eV or more lies 1.18 eV higher.", "Some polarisation reaches 1 per μm at 4.23 eV, and at 4.89 eV all of them do, a spread of 0.67 eV. The first polarisation lies at 42° from c and the last at 40° from c, 82° apart. In between, the strongest absorption falls back to 0.93 per μm, at 4.59 eV.", "Up to 11 eV, the mean ε₂, smoothed by 0.1 eV, has peaks of 5.8 at 6.6 eV and 4.5 at 9.9 eV.", "The remaining notes are on the crystal's structure and ground state.", "The crystal's relaxation moved far from the starting structure."]}, "run_times": {"this_property": ["HSE06 single point with band energies (22 atoms, 36 k-points, bands at 5 k-points): 48 s on 16 vCPUs (AMD EPYC).", "r²SCAN single point with independent-particle optics (22 atoms, 60 k-points, 30-point k-mesh for the optics, 184 bands, k·p interpolation between the k-points): 43 s on 16 vCPUs (AMD EPYC).", "r²SCAN single point with independent-particle optics (22 atoms, 60 k-points, 1 k-point for the optics, 70 empty bands): 29 s on 16 vCPUs (AMD EPYC).", "Together these used 32 vCPU-minutes."]}}